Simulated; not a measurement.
{"formula": "RuOF3", "space_group": "P2_12_12_1", "property": "dielectric response", "method": {"name": "r²SCAN finite displacements for the vibrations and the Born charges, by forces and Berry phases, and HSE06 perturbation theory for the electronic permittivity, at 0 K, in its magnetic order", "program": "dft", "known_error": "In our tests of this method on magnetic insulators in which HSE06 gave a value, most of them with a U, the electronic permittivity was typically 5% from the measured one (12 crystals, whose mean errors reached 10%), and the static one typically 7% (15, many measured at room temperature, whose mean errors reached 21%), but no tested crystal had a moment on a 4d or 5d metal."}, "notes": ["Perturbation theory here doesn't take r²SCAN with spin, so the electronic permittivity is HSE06's, on the same structure.", "The indices and the reflectance, at normal incidence, hold well below the gap and above the vibrations, and the polarisability is by Clausius and Mossotti's relation. A single permittivity is a mean over directions, and the single index and the reflectance follow from the mean electronic permittivity. The principal indices are listed lowest first, and the birefringence is their spread.", "Tensors have x along a and y in the plane of a and b, and a Born tensor is that of the atom at its site's listed position, with a row for each direction of the field. An element's sites are numbered in the structure's order.", "The listed frequencies are harmonic, at Γ and transverse, with each degenerate set given once. Stability away from Γ wasn't calculated.", "The static permittivity is for a cell that keeps its shape, so it leaves out any part from a piezoelectric strain.", "The remaining notes are on the crystal's structure and ground state.", "r²SCAN can choose the wrong magnetic order, or give one to a crystal that really has none."], "caution": "Some of these results are doubtful; see the notes after them.", "structure": {"cell": {"a": 4.95, "b": 5.409, "c": 8.999}, "sites": [["Ru", "4a", 0.1444, 0.1319, 0.1419], ["O", "4a", 0.0161, 0.4042, 0.2432], ["F", "4a", 0.0351, 0.8699, 0.7439], ["F", "4a", 0.18, 0.6361, 0.4956], ["F", "4a", 0.2221, 0.1111, 0.5179]], "relaxed_in": "r²SCAN", "starting_structure": "a guess, made by putting other elements into another crystal's structure, and relaxing or resizing it with learned potentials"}, "values": {"static_permittivity": 9.49, "electronic_permittivity": 6.3, "ionic_permittivity": 3.19, "refractive_index": 2.51, "principal_refractive_indices": [1.932, 2.086, 3.291], "birefringence": 1.359, "reflectance_below_the_gap": 0.185, "electronic_polarisability_Å3_per_formula_unit": 9.19, "static_permittivity_tensor": [[6.15, 0, 0], [0, 14.4, 0], [0, 0, 7.96]], "electronic_permittivity_tensor": [[3.73, 0, 0], [0, 10.8, 0], [0, 0, 4.35]], "born_charges_e": [{"site": "Ru", "mean": 5.25, "tensor": [[4.71, 0.05, 0.51], [-0.55, 6.25, 0.38], [0, 0.04, 4.79]]}, {"site": "O", "mean": -1.67, "tensor": [[-0.64, 0.37, 0.21], [1.58, -3.49, -1.86], [0.29, -0.6, -0.88]]}, {"site": "F1", "mean": -0.85, "tensor": [[-1.83, 0.01, 0.82], [-0.08, -0.25, 0.16], [0.18, 0.02, -0.47]]}, {"site": "F2", "mean": -1.51, "tensor": [[-1.55, -0.54, -1.09], [-0.97, -0.82, -0.72], [-1.74, -0.88, -2.16]]}, {"site": "F3", "mean": -1.22, "tensor": [[-0.69, 0.49, -0.43], [0.71, -1.69, 0.89], [-0.51, 0.9, -1.28]]}], "infrared_active_frequencies_cm-1": [111, 115, 130, 134, 143, 154, 159, 169, 199, 215, 215, 227, 240, 253, 275, 277, 286, 297, 300, 322, 328, 333, 348, 375, 379, 383, 388, 389, 433, 447, 466, 480, 528, 639, 651, 658, 671, 675, 684, 814, 855, 855], "permittivity_that_each_adds": [0.09, 0.01, 0.02, 0.0, 0.06, 0.02, 0.01, 0.02, 0.0, 0.01, 0.0, 0.01, 0.02, 0.02, 0.07, 0.04, 0.0, 0.01, 0.01, 0.08, 0.02, 0.05, 0.0, 0.07, 0.06, 0.03, 0.0, 0.02, 0.26, 0.06, 0.27, 0.49, 0.34, 0.14, 0.24, 0.0, 0.01, 0.07, 0.05, 0.5, 0.01, 0.01], "other_optical_frequencies_cm-1": [53, 88, 97, 181, 198, 240, 261, 323, 331, 366, 391, 469, 650, 685, 810], "highest_polar_longitudinal_frequency_cm-1": 875}, "ground_state": {"method": "r²SCAN", "program": "dft", "energy_above_hull_meV_per_atom": 0, "magnetic_order": "antiferromagnetic"}, "notes_on_the_results": {"notes": ["For one entry of the Born tensor of the site Ru, r²SCAN gives 6.25 e and HSE06 gives 8.62 e. So large a difference is rare in our runs, and either calculation's Born charges may be far off, as may any figure that rests on them.", "Of the 3.19 that the ions add to the mean permittivity, 0.50 comes from the vibration at 814 cm⁻¹ (kinetic energy 92% O), 0.49 from that at 480 cm⁻¹ (79% F and 12% O) and 0.34 from that at 528 cm⁻¹ (90% F). The lowest vibration that adds 0.1 or more is at 433 cm⁻¹ (64% O, 20% Ru and 17% F), and adds 0.26. The polar vibrations' mean frequency, weighted by what each adds and taken over inverse squares, is 391 cm⁻¹. That leaves out those under 115 cm⁻¹, which together add only 0.09.", "The lowest optical vibration's kinetic energy is 45% Ru, 37% F and 18% O, and the highest one's 94% O.", "Where the gap without exact exchange is narrow or closed, as it is here, HSE06's electronic permittivity can be far off.", "Whether it has a gap depends on its magnetic state, since it is a metal in at least one other that was tried.", "For comparison, the crystal was relaxed again and calculated wholly in PBEsol, with a U of 3.5 eV on Ru. Its volume there is 3.8% larger. Its gap on the k-mesh is then 1.16 eV. That gives a mean electronic permittivity of 7.46 and a static one of 10.6, with the lowest vibration at 44 cm⁻¹. That relaxation, and any run in PBEsol with phonons or Berry phases, count in this record's times, but not in its values.", "The remaining notes are on the crystal's structure and ground state.", "Without a U, the gap in r²SCAN of a compound with moments on an open d shell can be several times too narrow.", "The ground state leaves out spin–orbit coupling, which is strong on Ru, and can change or remove the moments, and with them the order and any gap."]}, "run_times": {"this_property": ["r²SCAN finite-difference Γ-point phonons with their ground state (20 atoms, 100 k-points, spin-polarised): 12 min on 16 vCPUs (AMD EPYC).", "r²SCAN single point with Berry-phase polarisation, 31 runs (20 atoms, 280 k-points, spin-polarised): 37 to 83 s each on 16 vCPUs (AMD EPYC), summing to 29 min.", "HSE06 single point (20 atoms, 36 k-points, spin-polarised): 62 s on 16 vCPUs (AMD EPYC).", "HSE06 DFPT permittivity and Born charges with their ground state (20 atoms, 36 k-points, further k-points of its own for the field's response, spin-polarised): 11 min on 32 vCPUs (AMD EPYC).", "PBEsol+U single point (20 atoms, 48 k-points, spin-polarised): 20 s on 4 vCPUs (AMD EPYC).", "PBEsol+U single point (20 atoms, 150 k-points, spin-polarised): 20 s on 16 vCPUs (AMD EPYC).", "PBEsol+U relaxation (20 atoms, 48 k-points, spin-polarised, 9 steps): 27 s on 16 vCPUs (AMD EPYC).", "PBEsol+U single point with band energies, 2 runs (20 atoms, 150 k-points, spin-polarised): 25 s (bands at 42 k-points) and 35 s (bands at 95 k-points) on 16 vCPUs (AMD EPYC).", "PBEsol+U DFPT Γ-point phonons, permittivity and Born charges with their ground state (20 atoms, 90 k-points, further k-points of its own for the field's response, spin-polarised): 3.3 min on 16 vCPUs (AMD EPYC).", "Together these used 19 vCPU-hours."]}}